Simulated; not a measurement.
{"formula": "Rb3Pu(AsO4)2", "space_group": "C2/m", "property": "effective masses", "method": {"name": "r²SCAN without spin–orbit coupling or phonons, as the bare bands' conductivity masses, averaged over each edge's carriers at 300 K", "program": "The DFT code and BoltzTraP2 26.3.1"}, "notes": ["A carrier's mass is the harmonic mean over directions.", "The distance to the next band is the least at one k-point, among the states within 0.1 eV of the edge.", "The masses are averaged over magnetic domains.", "The moments are held in their order, which a real crystal may have lost at 300 K. Another order, even of nearly the same energy, can halve or double a heavy mass.", "Values are capped at 50 mₑ. A heavier mass is only rough, and the interpolation's noise can make it far too light.", "In reality an actinide's 5f bands are much changed by spin–orbit coupling and by correlation, which are left out, so the figures for any edge that is made of them are only a rough guide.", "The remaining notes are on the crystal's structure and ground state.", "A partly filled 5f shell has several states in r²SCAN, and a calculation can end in one that is up to 0.1 eV per atom above the lowest, with another gap and another ranking of the magnetic orders. An order of the 5f electrons can distort a crystal far more here than it really does: in our tests it strained a cubic one by 3.5%.", "r²SCAN puts the filled 5f levels of plutonium too high and the empty ones too low, so the real gap may be much wider than r²SCAN's, as it was by 1.5 to 2 eV in our tests of three dioxides.", "With spin–orbit coupling a gap in r²SCAN is usually too narrow, so it needn't be nearer the real one than the gap without.", "r²SCAN can choose the wrong magnetic order, or give one to a crystal that really has none."], "caution": "Some of these results are doubtful; see the notes after them.", "values": {"electron_mass_mₑ": "over 50", "electron_masses_by_direction_mₑ": {"along b": "over 50", "at 11° from a": "over 50", "at 11° from the normal to the ab plane": "over 50"}, "electron_density_of_states_mass_mₑ": 22, "effective_density_of_conduction_states_at_300_K_per_cm3": 2.5e+21, "distance_to_the_next_conduction_band_of_its_spin_eV": 0.02, "hole_mass_mₑ": "over 50", "hole_masses_by_direction_mₑ": {"along a": "over 50", "along b": "over 50", "along c": "over 50"}, "hole_density_of_states_mass_mₑ": 21, "effective_density_of_valence_states_at_300_K_per_cm3": 2.4e+21, "distance_to_the_next_valence_band_of_its_spin_eV": 0.16}, "structure": {"cell": {"a": 10.158, "b": 5.977, "c": 8.339, "beta": 90.44}, "sites": [["Rb", "2a", 0, 0, 0], ["Rb", "4i", 0.31, 0, 0.2372], ["Pu", "2c", 0, 0, 0.5], ["As", "4i", 0.3462, 0, 0.722], ["O", "4i", 0.2207, 0, 0.5869], ["O", "4i", 0.2861, 0, 0.907], ["O", "8j", 0.0571, 0.2693, 0.306]], "relaxed_in": "r²SCAN", "starting_structure": "a calculated one from the Alexandria database"}, "ground_state": {"method": "r²SCAN", "program": "dft", "energy_above_hull_meV_per_atom": 27, "magnetic_order": "antiferromagnetic", "kind_of_order_is_decided_in_this_method": false}, "notes_on_the_results": {"notes": ["Electrons: 75 mₑ along b, 110 at 11° from a and 330 at 11° from the normal to the ab plane, with a harmonic mean of 120. Their density-of-states mass, with all bands and valleys, is 21.6 mₑ. At the edge's own wavevector, the next band of its spin lies 0.04 eV higher. Among the states within 0.1 eV of the edge, that vertical distance falls to about 0.02 eV.", "Holes: 110 mₑ along a, 310 along b and 4700 along c, with a harmonic mean of 240. Their density-of-states mass, with all bands and valleys, is 21.1 mₑ. At the edge's own wavevector, the next band of its spin lies 0.17 eV lower. Among the states within 0.1 eV of the edge, that vertical distance falls to about 0.16 eV.", "The gap of these bands, 1.25 eV, is well under HSE06's, 3.32, so their edges may be other states than the real ones, or have other shapes.", "The magnetic cell is twice as large as the crystal's primitive cell. That folds the bands, so the next band can be the same one, brought from another wavevector.", "The remaining notes are on the crystal's structure and ground state.", "The crystal's relaxation began in space group P-3m1 with 14 atoms in the primitive cell, and didn't keep that symmetry.", "The ground state's moments on plutonium are the spins alone, without the orbital moments that spin–orbit coupling brings. The real moments on plutonium, and their order, may be quite different, or they may vanish.", "The magnetic order is undecided, since a start with parallel spins from this structure ends lower.", "Against the structure on which the magnetic orders were first compared, the lowest one's relaxation strains the crystal by up to 4.0% and shifts atoms by up to 0.68 Å.", "Relaxed from the crystal's structure, a start with parallel spins ends as low or lower, so the magnetic order is in doubt."], "on_the_method": {"known_error": "We have no test on magnets or on bands as narrow as its electrons' and holes', whose masses depend strongly on the functional, and whose real carriers often hop as small polarons."}}, "run_times": {"this_property": ["r²SCAN single point with band energies, 5 runs (28 atoms, 84 k-points, spin-polarised): from 2.9 min (bands at 7 k-points) to 44 min (bands at 320 k-points) on 16 vCPUs (Intel Xeon), summing to 66 min.", "BoltzTraP2, band interpolation and Boltzmann transport (28 atoms, 12 bands, 112 irreducible k-points): 4 s on 4 vCPUs (Intel Xeon).", "Together these used 18 vCPU-hours."]}}